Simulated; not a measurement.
{"formula": "BaSr2O3", "space_group": "Immm", "property": "point defect", "of": {"defect": "La on Ba's site"}, "method": {"name": "r²SCAN supercell at one k-point, searched from several starting structures in PBEsol, relaxed in VASP, given its energies by single points in our DFT code, corrected for its size, and set against HSE06's band edges", "program": "VASP 6.6.1 for the supercells' structures, with our DFT code for their energies, our DFT code for the band edges and the permittivity, and pydefect 0.10.1 for the correction", "known_error": "Twenty donors' levels were 0.15 eV from measured ones on average, but the seven deeper than 0.1 eV were 0.4 off and the worst 1.4; formation energies were 0.5 eV off for Schottky and Frenkel pairs, nearly all in halides, and a like calculation of neutral oxygen vacancies was 0.8 eV off. All those tests but the oxygen vacancies' had VASP's energies for the supercells, and not our DFT code's. The cells weren't relaxed again in our DFT code, which would usually change the energies only slightly."}, "notes": ["Charges from +2 to −1 were calculated, in a supercell of 54 atoms whose images lie 11.2 Å apart. There, at one mean-value k-point, away from Γ, VASP relaxed twelve defect structures with PBEsol, and then, with r²SCAN, the best at each charge that the defect held. A relaxation stops, often at its first step in the second functional, once it is predicted to gain under 4 meV more in the first or 8 meV in the second, and that gain is counted. One that runs out of steps may have up to 50 meV left. The size correction (after Kumagai and Oba) uses a static permittivity of 24 to 33 by axis.", "The remaining notes are on the crystal's structure and ground state.", "The gap in r²SCAN is typically 20 to 30% too narrow, by our tests."], "caution": "Some of these results are doubtful; see the notes after them.", "structure": {"cell": {"a": 3.726, "b": 5.301, "c": 11.267}, "sites": [["Ba", "2a", 0, 0, 0], ["Sr", "4i", 0, 0, 0.3316], ["O", "2d", 0.5, 0, 0.5], ["O", "4j", 0.5, 0, 0.1783]], "relaxed_in": "r²SCAN", "starting_structure": "a calculated one from the Alexandria database"}, "values": {"host_band_gap_eV": 3.92, "stable_charges": [1, 0], "further_charges_may_be_stable": true, "transition_levels": [{"charges": "+1/0", "above_valence_band_eV": 3.92, "below_conduction_band_eV": 0.01, "kind": "shallow donor"}], "formation_energy_with_fermi_level_at_valence_band_top_eV": {"+1": -3.39, "0": 0.53}, "formation_energy_with_fermi_level_in_mid_gap_eV": -1.42, "growth_for_these_energies": {"favours_the_defect": "most", "chemical_potentials_from_elements_at_0_K_eV": {"La": -1.06, "Ba": -0.06}, "in_equilibrium_with": ["the phases into which the crystal would decompose, in its place", "solid BaO from the Materials Project", "solid Ba₂O from our own calculations", "solid BaLa₂O₄ from the Materials Project"]}}, "ground_state": {"method": "r²SCAN", "program": "our DFT code", "energy_above_hull_meV_per_atom": 25, "magnetic_order": "none"}, "notes_on_the_results": {"notes": ["Aligned by the mean electrostatic potential, HSE06's valence-band top lies 0.75 eV below r²SCAN's, and its conduction-band bottom 0.34 eV above r²SCAN's, whose gap is 2.84 eV with the supercell's settings. Unless it is said below, a deep level stays put while those edges move, so its depth changes by that edge's shift.", "The formation energies and levels are from single points in our DFT code with r²SCAN, at the same k-point, on the structures that VASP relaxed: the perfect cell's and the defect's at a charge of +1. The elements' energies are our DFT code's too, as the chemical potentials are. The structures, the spins, the orbitals that decide which states count and the band masses are VASP's. So are r²SCAN's own gap and band edges above.", "The level (+1/0) is shallow: no deeper state of its electron was found by a search that began in PBEsol, and a hydrogen-like model with a calculated band mass of 0.5 free-electron masses binds it by under 0.01 eV.", "At a charge of +1, it has 6 O at 2.45 to 2.53 Å, where Ba had 6 O at 2.65 to 2.74 Å.", "These energies put the crystal 25 meV per atom above its competing phases of other formulas, which is within the functional's error, so it is taken as level with them, which narrows the chemical potentials' range or fixes them.", "Where La has a partly filled d or f shell, its levels are less sure, since r²SCAN misplaces such a shell. At a charge of −1 the extra electrons spread widely from each of the search's usual starting structures that settled in PBEsol, whose conduction band lies too low. So four distorted starting structures were relaxed again at a k-point where that band lies 0.28 eV higher. None gave a settled structure with those electrons localised in the gap. A DX centre isn't ruled out.", "O₂ is taken as no richer than at 1000 K and 1 bar, and all else is at 0 K. With the Fermi level less than 3.39 eV above the valence-band top its energy is below zero, so it would form until it had pushed the Fermi level back.", "Only the nearest neighbours are listed, so longer bonds may be left out. HSE06 often makes so wide a gap too narrow, by a few tenths of an eV or, in the widest, by over 2 eV, so levels may lie further from one edge or both than is given, and one just inside the true gap may be missed. The edges' error also passes into the formation energies of charged states, and of those with a shallow or localised carrier.", "Another form of this crystal is 4 meV per atom lower, so this one may be unstable to a distortion that this supercell can't hold."]}, "run_times": {"this_property": ["Our DFT code, r²SCAN single point (6 atoms, 72 k-points): 7 s on 4 vCPUs (AMD EPYC).", "Our DFT code, HSE06 single point with band energies (6 atoms, 72 k-points, bands at 1 k-point): 9 s on 16 vCPUs (AMD EPYC).", "Our DFT code, r²SCAN single point with band energies (6 atoms, 243 k-points, bands at 4 k-points): 8 s on 4 vCPUs (AMD EPYC).", "Our DFT code, r²SCAN DFPT Γ-point phonons, permittivity and Born charges with their ground state (6 atoms, 135 k-points, further k-points of its own for the field's response): 19 s on 16 vCPUs (AMD EPYC).", "pydefect, finite-size charge corrections, 11 runs: 2 to 3 s each on 4 vCPUs (AMD EPYC), summing to 32 s.", "Our DFT code, r²SCAN single point, 2 runs (54 atoms, 1 k-point): 20 s and 39 s (charged cell) on 4 vCPUs (Intel Xeon).", "Its runs, timed or not, include those on the perfect crystal, and any on an element, but not those behind its hull of competing phases."]}}